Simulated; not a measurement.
{"material": "amorphous Hf₈₉La₁₁ oxynitride with 5% N", "nominal_atomic_percent": {"Hf": 30.72, "La": 3.8, "N": 3.27, "O": 62.21}, "how_its_cells_were_made": "The learned potential PET-MAD-S 1.6 cooled 6 melts of about 100 atoms (starting temperature 4400 to 4500 K) at 97 to 99 K/ps, with its pressure corrected to DFT's, to 45% of their starting temperature, and then to 300 K in a few ps. VASP, in r²SCAN+rVV10 without spin, then relaxed each glass's atoms and volume at 0 K. Springs kept the hot anions from pairing. So fast a quench leaves more disorder than a real glass has, and the composition may really crystallise or unmix.", "cell": "Number 4 of 6. One cell's values scatter about the glass's.", "atoms_in_the_cell": {"Hf": 31, "La": 3, "N": 3, "O": 62}, "structure": {"method": "A learned potential's quench, last relaxed in r²SCAN+rVV10 by our DFT code.", "cubic_cell_side_angstrom": 10.903, "positions_angstrom": {"Hf": [[1.72, 10.69, 3.13], [6.92, 3.44, 8.61], [2.35, 6.42, 7.06], [2.27, 3.02, 9.42], [7.5, 8.35, 2.94], [0.65, 0.17, 9.06], [6.99, 2.43, 2.98], [4.54, 5.79, 9.92], [7.61, 8.66, 6.12], [10.54, 2.88, 3.16], [9.62, 6.29, 8.43], [9.89, 3.11, 8.96], [7.93, 0.32, 8.23], [10.89, 8.52, 6.39], [5.51, 5.3, 2.05], [0.99, 3.45, 6.31], [0.95, 5.09, 0.51], [8.66, 3.68, 5.84], [10.89, 6.06, 3.66], [4.16, 3.38, 6.79], [5.35, 0.3, 5.26], [6.01, 5.9, 5.23], [10.61, 8.27, 0.7], [4.4, 0.84, 9.62], [2.74, 7.77, 1.73], [5.35, 10.41, 2.17], [7.38, 8.6, 10.44], [5.07, 8.53, 8.16], [2.58, 9.9, 6.13], [3.02, 5.08, 4.12], [4.02, 2.34, 1.67]], "La": [[9.44, 0.38, 4.99], [9.14, 0.71, 0.79], [8.36, 5.0, 0.55]], "N": [[8.41, 2.41, 7.52], [2.28, 8.01, 5.9], [10.6, 2.52, 5.15]], "O": [[3.32, 10.87, 4.53], [7.06, 9.18, 8.25], [0.6, 3.08, 10.62], [6.09, 5.05, 10.86], [0.89, 4.24, 2.44], [3.86, 2.72, 10.61], [3.46, 9.57, 2.23], [2.3, 4.34, 7.75], [8.59, 9.28, 4.39], [8.27, 2.94, 10.22], [5.93, 3.3, 1.57], [10.72, 0.86, 2.79], [4.63, 6.34, 3.67], [0.79, 10.2, 5.0], [4.16, 6.58, 0.94], [5.88, 7.59, 6.49], [3.69, 7.0, 8.43], [6.42, 4.44, 3.78], [5.19, 1.35, 3.31], [4.5, 10.1, 6.78], [6.29, 8.94, 1.26], [7.38, 0.55, 2.26], [3.68, 4.17, 2.48], [7.76, 10.51, 10.18], [7.94, 2.22, 4.71], [6.01, 9.58, 3.94], [9.72, 1.02, 9.28], [9.47, 10.02, 7.06], [1.26, 5.32, 5.3], [2.39, 1.42, 2.28], [10.43, 5.15, 9.99], [0.55, 7.03, 7.79], [4.37, 9.81, 9.49], [5.9, 7.41, 9.7], [3.5, 1.97, 8.03], [1.98, 6.51, 3.05], [7.18, 6.52, 1.97], [5.38, 2.13, 5.98], [9.04, 7.48, 6.94], [5.04, 4.31, 8.46], [9.55, 4.66, 4.12], [7.43, 7.13, 4.59], [9.1, 7.52, 10.06], [10.2, 4.47, 7.25], [1.45, 7.16, 0.28], [8.13, 5.05, 8.88], [10.88, 9.91, 10.52], [7.12, 10.76, 6.22], [4.92, 0.71, 0.67], [4.04, 5.37, 5.95], [1.23, 9.89, 7.64], [10.32, 6.31, 1.66], [8.85, 2.93, 2.05], [2.75, 3.22, 5.25], [2.25, 0.86, 9.91], [0.72, 2.21, 8.04], [0.97, 9.02, 2.12], [2.61, 4.91, 10.34], [10.55, 7.61, 4.69], [6.96, 4.58, 6.5], [8.85, 8.91, 1.44], [6.22, 1.43, 8.82]]}}, "density": {"method": "The volume that VASP's r²SCAN+rVV10 gave after the learned potential's quench.", "known_error": "It was 4% from the measured density (root mean square) in 45 oxide glasses and dense films.", "g_per_cm3": 8.95}, "thermal_conductivity": {"method": "Calculated by the harmonic theory of Allen and Feldman, in r²SCAN+rVV10 without spin, by our plane-wave PAW DFT code. That relaxed the cell's atoms again at its volume, to 0.003 eV/Å, and found its force constants by perturbation theory, at 500 eV and Γ. They were interpolated to 4×4×4 wavevectors, with the long-ranged forces of the Born charges. A mode's diffusivity sums its couplings to the others by the heat flux, and we gave that sum's delta function a Gaussian's standard deviation of 1.1 meV, which is four spacings of the lower half of the modes. The modes have Bose–Einstein statistics, and the structure is frozen at every temperature. Anharmonicity, the long free paths of sound waves, any electrons' heat and a film's interfaces are left out.", "known_error": "It usually reads low, and it failed its check on films. For about 55 bulk oxide glasses at room temperature, it gave a median 0.8 of the measured value, and 0.65 to 1.1 for eight in ten. About a quarter of those were measured as diffusivities, which we multiplied by our own heat capacities. For 19 oxide and nitride films the median was 0.8 too, but that range was 0.5 to 1.6, and it predicted the changes between one laboratory's films no better than assuming none. In–Zn and In–Ga–Zn oxides read 0.45 to 0.75, and no oxide of Hf or Zr could be checked. Other temperatures are nearly unchecked, and the cold values can be much lower still, as Si₃N₄'s was at 100 K.", "at_300_k_w_per_m_k": 0.792, "along_x_y_and_z_at_300_k_w_per_m_k": [0.784, 0.786, 0.807], "by_temperature_w_per_m_k": {"100 K": 0.399, "150 K": 0.542, "200 K": 0.653, "250 K": 0.734, "300 K": 0.792, "400 K": 0.866, "500 K": 0.907, "600 K": 0.932}}, "dielectric_response": {"method": "Perturbation theory in r²SCAN+rVV10 by our DFT code, on a shifted 2×2×2 mesh, with the ions' part from the harmonic modes at Γ. One soft mode can dominate that part in a cell.", "known_error": "These weren't themselves checked against measurements. In 356 oxide cells both constants were a median 2% above those of a method in VASP, whose static constant erred by about 25% against measured oxides. That one was 1.6 to 1.8 times too high for five of nine films with much La or Zr, and only 0.4 to 0.6 of the four highest measured constants, those of Nb₂O₅, SrTa₂O₆, LaLuO₃ and a bismuth borate.", "electronic_dielectric_constant": 4.39, "static_dielectric_constant": 19.7, "mean_born_charges_e": {"Hf": 4.93, "La": 4.28, "N": -2.99, "O": -2.53}}, "run_times": ["r²SCAN+rVV10 relaxation, perturbation theory with a field and Allen–Feldman sums in our DFT code (99 atoms): 827 s on 16 vCPUs (AMD EPYC)."]}